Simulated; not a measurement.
{"formula": "FeNbTe2", "space_group": "Pmna", "property": "Bader charges", "method": {"name": "r²SCAN+rVV10, with Bader's analysis of the density", "program": "our DFT code", "known_error": "In our tests on over 100 crystals, our DFT code's and VASP's mean charges of an element differed by 0.01 e in the median, and by about 0.3 e at most, in perchlorates, where our DFT code's match a calculation with all the electrons."}, "notes": ["A Bader charge is not an oxidation state: in a salt it's usually smaller, and in an alloy it also counts how the atoms share the space.", "Our own script averages the atoms' charges, and gives any maximum of the density on a bond between two like atoms of a non-metal or metalloid to those atoms.", "Electrons between the atoms, as in an electride, count as an atom's unless the density has a maximum there.", "The values leave out spin–orbit coupling.", "The remaining notes are on the crystal's structure and ground state.", "A measured crystal that otherwise matches it is reported with a distortion to a lower symmetry, which the calculated one lacks.", "r²SCAN+rVV10 can give a metal moments that are too large, or that the real one lacks, and can choose the wrong order.", "r²SCAN puts the magnetic metals Cr, Fe and Co too low in energy beside many of their compounds, so this crystal's energy above the hull may be too high."], "caution": "The crystal's structure or ground state is in some doubt; see the notes after the results.", "structure": {"cell": {"a": 8.044, "b": 7.4, "c": 6.338}, "sites": [["Fe", "4h", 0, 0.1149, 0.1346], ["Nb", "4e", 0.2968, 0, 0], ["Te", "4g", 0.25, 0.3163, 0.25], ["Te", "4h", 0, 0.2262, 0.7428]], "relaxed_in": "r²SCAN+rVV10", "starting_structure": "a calculated one from the Materials Project"}, "values": {"mean_charges_e": {"Fe": 0.1, "Nb": 1.02, "Te": -0.56}, "mean_basin_volumes_Å3": {"Fe": 12.5, "Nb": 15.4, "Te": 33.2}}, "ground_state": {"method": "r²SCAN+rVV10", "program": "our DFT code", "energy_above_hull_meV_per_atom": 63, "magnetic_order": "ferrimagnetic", "kind_of_order_is_decided_in_this_method": false}, "notes_on_the_results": {"notes": ["The remaining notes are on the crystal's structure and ground state.", "Another structure of this formula, a measured one (COD 7132970) in space group P2_1/c, lies 13 meV per atom below the crystal.", "The magnetic order is undecided, since the lowest states are too close to rank with confidence."]}, "run_times": {"this_property": ["Our DFT code, r²SCAN+rVV10 single point with Bader charges (16 atoms, 240 k-points, spin-polarised): 87 s on 16 vCPUs (AMD EPYC)."]}}